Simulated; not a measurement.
{"material": "amorphous Ti₅₀Si₂₄La₁₃Nb₁₃ oxide", "nominal_atomic_percent": {"La": 4.33, "Nb": 4.33, "O": 66.67, "Si": 8.0, "Ti": 16.67}, "how_its_cells_were_made": "The learned potential PET-MAD-S 1.6 cooled 6 melts of about 100 atoms (starting temperature 3100 to 3900 K) at 67 to 87 K/ps, with its pressure corrected to DFT's, to 45% of their starting temperature, and then to 300 K in a few ps. VASP, in r²SCAN+rVV10 without spin, then relaxed each glass's atoms and volume at 0 K. Springs kept the hot anions from pairing. So fast a quench leaves more disorder than a real glass has, and the composition may really crystallise or unmix.", "cell": "Number 1 of 6. One cell's values scatter about the glass's.", "atoms_in_the_cell": {"La": 4, "Nb": 4, "O": 66, "Si": 8, "Ti": 17}, "structure": {"method": "A learned potential's quench, last relaxed in r²SCAN+rVV10 by our DFT code.", "cubic_cell_side_angstrom": 10.736, "positions_angstrom": {"La": [[4.26, 0.53, 3.59], [1.63, 7.44, 8.67], [5.01, 8.23, 10.51], [8.38, 9.98, 5.11]], "Nb": [[5.97, 7.43, 3.23], [7.42, 6.11, 6.5], [1.45, 0.25, 6.23], [10.33, 7.34, 1.83]], "O": [[0.34, 5.59, 1.1], [3.26, 0.54, 7.62], [3.62, 5.14, 5.21], [5.94, 1.19, 7.68], [2.53, 3.1, 6.85], [5.29, 5.77, 10.28], [8.54, 2.32, 0.79], [5.29, 9.92, 1.5], [2.56, 4.91, 9.55], [5.37, 4.69, 2.19], [1.41, 4.17, 4.33], [6.26, 3.44, 10.61], [5.6, 5.79, 6.75], [1.52, 7.43, 2.6], [8.75, 7.26, 2.94], [3.28, 9.28, 9.45], [10.14, 3.02, 2.84], [9.0, 7.32, 0.43], [0.43, 1.47, 7.15], [8.06, 2.16, 8.89], [2.49, 9.83, 3.16], [7.57, 6.68, 8.33], [2.29, 1.36, 4.97], [7.42, 9.02, 9.95], [0.32, 0.67, 1.53], [3.78, 3.29, 0.59], [9.18, 5.92, 5.48], [1.06, 7.22, 5.17], [8.15, 1.73, 6.26], [4.16, 7.44, 2.51], [8.11, 3.55, 4.39], [8.14, 5.04, 10.37], [9.15, 0.76, 3.39], [6.56, 6.96, 1.5], [4.77, 7.61, 5.13], [10.01, 0.27, 9.87], [8.7, 10.03, 1.33], [2.84, 7.17, 0.26], [10.45, 9.18, 3.01], [10.42, 5.59, 3.36], [3.54, 2.91, 3.17], [3.41, 7.15, 7.2], [0.2, 9.99, 5.27], [8.06, 10.4, 7.56], [5.6, 8.79, 7.93], [0.34, 3.11, 9.2], [2.76, 5.18, 2.13], [6.71, 1.36, 2.64], [1.28, 9.81, 8.01], [9.59, 8.23, 8.77], [4.65, 2.45, 5.5], [2.72, 9.42, 5.69], [5.36, 10.25, 5.47], [6.6, 0.86, 10.57], [10.68, 5.8, 9.32], [7.81, 4.26, 6.91], [6.85, 6.15, 4.41], [0.22, 8.64, 0.48], [7.75, 8.06, 6.27], [0.96, 5.23, 7.02], [1.03, 3.19, 0.88], [2.0, 0.89, 9.96], [7.96, 4.51, 2.18], [4.68, 3.47, 8.31], [6.72, 9.04, 3.53], [10.17, 3.5, 6.04]], "Si": [[7.53, 1.2, 7.7], [4.23, 6.34, 6.08], [8.59, 3.26, 5.91], [7.37, 2.28, 10.37], [2.47, 10.52, 8.88], [9.93, 10.58, 2.3], [2.82, 6.83, 1.82], [3.94, 3.99, 2.04]], "Ti": [[8.99, 6.39, 9.59], [4.44, 9.08, 6.36], [6.84, 0.01, 1.41], [8.39, 2.59, 2.66], [8.54, 5.54, 3.64], [4.4, 2.06, 7.23], [4.36, 4.25, 9.87], [0.41, 1.47, 10.6], [1.42, 8.86, 4.1], [6.68, 5.12, 0.8], [9.45, 9.26, 10.27], [0.98, 4.52, 10.3], [7.4, 8.71, 8.14], [0.7, 4.18, 2.53], [0.38, 5.61, 5.34], [0.77, 3.34, 7.38], [3.03, 3.39, 5.02]]}}, "density": {"method": "The volume that VASP's r²SCAN+rVV10 gave after the learned potential's quench.", "known_error": "It was 4% from the measured density (root mean square) in 45 oxide glasses and dense films.", "g_per_cm3": 4.05}, "thermal_conductivity": {"method": "Calculated by the harmonic theory of Allen and Feldman, in r²SCAN+rVV10 without spin, by our plane-wave PAW DFT code. That relaxed the cell's atoms again at its volume, to 0.003 eV/Å, and found its force constants by perturbation theory, at 500 eV and Γ. They were interpolated to 4×4×4 wavevectors, with the long-ranged forces of the Born charges. A mode's diffusivity sums its couplings to the others by the heat flux, and we gave that sum's delta function a Gaussian's standard deviation of 1.2 meV, which is four spacings of the lower half of the modes. The modes have Bose–Einstein statistics, and the structure is frozen at every temperature. Anharmonicity, the long free paths of sound waves, any electrons' heat and a film's interfaces are left out.", "known_error": "It usually reads low, and it failed its check on films. For about 55 bulk oxide glasses at room temperature, it gave a median 0.8 of the measured value, and 0.65 to 1.1 for eight in ten. About a quarter of those were measured as diffusivities, which we multiplied by our own heat capacities. For 19 oxide and nitride films the median was 0.8 too, but that range was 0.5 to 1.6, and it predicted the changes between one laboratory's films no better than assuming none. In–Zn and In–Ga–Zn oxides read 0.45 to 0.75, and no oxide of Hf or Zr could be checked. Other temperatures are nearly unchecked, and the cold values can be much lower still, as Si₃N₄'s was at 100 K.", "cautions": ["Some of these results are doubtful; see the notes after them."], "at_300_k_w_per_m_k": 0.917, "along_x_y_and_z_at_300_k_w_per_m_k": [0.887, 0.935, 0.928], "by_temperature_w_per_m_k": {"100 K": 0.43, "150 K": 0.612, "200 K": 0.745, "250 K": 0.844, "300 K": 0.917, "400 K": 1.01, "500 K": 1.07, "600 K": 1.1}, "notes_on_the_results": {"cautions": ["In this cell, some interpolated modes away from Γ are imaginary, and are left out."]}}, "dielectric_response": {"method": "Perturbation theory in r²SCAN+rVV10 by our DFT code, on a shifted 2×2×2 mesh, with the ions' part from the harmonic modes at Γ. One soft mode can dominate that part in a cell.", "known_error": "These weren't themselves checked against measurements. In 356 oxide cells both constants were a median 2% above those of a method in VASP, whose static constant erred by about 25% against measured oxides. That one was 1.6 to 1.8 times too high for five of nine films with much La or Zr, and only 0.4 to 0.6 of the four highest measured constants, those of Nb₂O₅, SrTa₂O₆, LaLuO₃ and a bismuth borate.", "electronic_dielectric_constant": 4.32, "static_dielectric_constant": 24.3, "mean_born_charges_e": {"La": 4.5, "Nb": 5.9, "O": -2.34, "Si": 3.74, "Ti": 4.87}}, "run_times": ["r²SCAN+rVV10 relaxation, perturbation theory with a field and Allen–Feldman sums in our DFT code (99 atoms): 481 s on 16 vCPUs (AMD EPYC)."]}